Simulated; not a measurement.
{"material": "amorphous SiO₂/largely crystalline HfO₂ with an oxide layer of 50% Nb and 50% Tb", "family": "dipole layers between amorphous silica and largely crystalline hafnia", "design": {"dopant": "Nb", "codopant": "Tb", "share": 50}, "added_cations_1e14_per_cm2": {"Nb": 3.63, "Tb": 3.63}, "method": "Learned potentials made this structure. NEP89 quenched the two films, and PET-MAD relaxed them, and then, with every mass set to 25 u, melted the middle of the stack at 5000 K, held it at 3200 K for 4.5 ps, cooled it to 1400 K in 9 ps and then to 100 K, and relaxed it. r²SCAN in our DFT code at 500 eV (PAW, Γ point, dipole correction) then relaxed it for up to 12 steps, towards 0.12 eV/Å. Atoms tagged 0 stayed where the potentials put them, and those tagged 2 moved as one body. The undoped stacks' and crystalline oxides' values were calculated beforehand in our DFT code, with the same PAW files. A threshold shift is the vacuum step of a blank, which is the same stack with a layer of HfO₂, less this stack's. The learned potential is poor for open 4f shells, so it melted Y in place of Tb, and only the DFT relaxation tells the two apart. There Tb is trivalent, with its 4f electrons held in the core, so their levels are left out of the gap.", "check_against_measurements": "This method missed its check: for six elements, differences between mean shifts were 0.32 V off, where 0.25 was allowed and predicting no change gives 0.44. That supports a large change's direction, and not its size. The other quantities are unchecked. No measured shift was compared for Nb. No measured shift was compared for Tb.", "limits": "There is no silicon channel, gate metal or fixed charge, and the layer was put at the interface by hand. The potentials have no explicit long-range electrostatics. PET-MAD's energies favour large dipoles more than r²SCAN's do, so it probably exaggerates differences between layers. The slab's free faces can set its gap. The melt's height is fixed by an assumed volume for each oxide, which the added thickness mostly repeats.", "note": "This is one small glass. Its step scatters from glass to glass by 0.6 to 1.2 V, depending on the layer, so only the mean of many is a prediction. A state's shares are as our DFT code divides it among the atoms, and another division would give other shares.", "caution": "Some of these results are doubtful; see the notes after them.", "zero_of_the_shifts": "The blank only adds HfO₂ to HfO₂, which should shift nothing, yet its vacuum step lies 0.26 ± 0.05 V from that of the stack with no layer, for an unknown cause. So the zero of these shifts is unsure by about that much, and those from the blank were mostly more negative than the measured ones. This layer's mean shift is negative from the blank and positive from the stack with no layer, so the calculation doesn't show which way it moves a threshold.", "threshold_shift_of_all_cells_V": {"mean": -0.138, "standard_error": 0.072, "cells": 128, "mean_from_the_stack_with_no_layer": 0.127}, "r2SCAN": {"vacuum_step_hafnia_less_silica_eV": -1.276, "slab_gap_eV": 3.599, "highest_filled_state_shares": {"O": 0.94, "Si": 0.0, "Hf": 0.06, "Tb": 0.0, "Nb": 0.0}, "lowest_empty_state_shares": {"O": 0.33, "Si": 0.0, "Hf": 0.04, "Tb": 0.02, "Nb": 0.61}, "threshold_shift_V": 0.48, "largest_force_left_eV_per_angstrom": 0.074, "dopants": {"Nb": {"effective_coordination_number": 4.39, "oxygen_bond_angstrom": 1.918, "share_of_its_oxygens_on_Si": 0.06, "share_of_its_oxygens_on_Hf": 0.53}, "Tb": {"effective_coordination_number": 5.8, "oxygen_bond_angstrom": 2.297, "share_of_its_oxygens_on_Si": 0.14, "share_of_its_oxygens_on_Hf": 0.57}}, "Si_O_Si_bridges": 44, "oxygens_on_one_Si": 7, "O_O_bonds": 0}, "structure_from_the_learned_potentials": {"cell_angstrom": [10.5, 10.5, 29.0], "elements": "O Si O O Si O O O Si O O O Si Si O O Si O O Si Si Si O O O O O O O Si Si O O Si O Si Si O Si O O O O O O O Si O O Si O Si O Si O Si O O O Si O O O Si O O Si Si O O O O O O Hf O O Hf O Hf O Hf O O Hf O O O O O O Hf O O Hf Hf O O Hf O Hf O O O O O O Hf Hf Hf O Hf O Hf Hf O Hf O O O O Hf O O O Hf Hf O O Hf O O O Hf O O Hf O O O Hf O O O Tb O Tb O Tb O O O O O Tb O O Nb O O O Nb Nb Nb O O O O", "tags": "111010011110011110000000011011011100110100001000111110100110100100001011222122221211212122112121111122112111112221121122112212211222121112221221111111111111111111111111", "positions_angstrom": [[10.431, 8.178, 12.17], [3.39, 0.084, 13.064], [5.994, 6.186, 8.946], [5.727, 4.44, 7.148], [4.907, 8.765, 11.224], [9.86, 3.636, 5.748], [4.069, 10.345, 7.487], [8.103, 7.803, 10.543], [0.844, 1.55, 11.739], [6.854, 3.824, 9.504], [5.705, 7.958, 12.356], [3.89, 1.062, 5.144], [5.192, 7.603, 5.932], [6.141, 1.003, 10.499], [0.865, 4.635, 9.72], [3.221, 5.766, 8.942], [1.608, 5.969, 9.114], [2.062, 2.992, 5.497], [9.553, 6.292, 5.906], [6.739, 4.906, 8.306], [4.602, 10.347, 5.942], [10.162, 10.208, 6.374], [0.714, 2.523, 7.685], [4.682, 3.587, 5.06], [3.867, 2.398, 7.403], [8.235, 9.392, 12.806], [4.858, 0.474, 13.578], [0.279, 1.008, 5.577], [8.919, 2.328, 8.786], [8.562, 8.698, 9.208], [3.622, 2.554, 5.783], [1.405, 7.1, 10.276], [3.438, 3.868, 11.517], [9.04, 8.762, 11.556], [6.201, 0.14, 6.109], [4.479, 6.776, 8.776], [1.003, 6.992, 11.877], [0.57, 1.408, 10.143], [4.22, 1.172, 8.429], [3.316, 1.57, 9.727], [7.399, 4.626, 5.172], [4.439, 8.884, 5.234], [8.222, 4.952, 7.619], [5.248, 6.187, 5.138], [5.745, 1.249, 8.952], [1.017, 6.368, 7.614], [5.783, 4.693, 5.556], [9.318, 7.638, 8.242], [0.13, 5.631, 12.052], [0.096, 4.327, 11.142], [5.16, 1.882, 11.477], [3.643, 2.365, 11.134], [7.268, 7.462, 14.992], [8.778, 4.847, 6.073], [5.946, 9.944, 10.775], [7.301, 9.563, 6.612], [8.658, 9.953, 5.833], [0.747, 3.128, 12.02], [2.245, 6.914, 12.903], [10.303, 7.266, 6.998], [7.572, 1.649, 10.841], [10.142, 0.188, 7.928], [4.367, 7.405, 7.303], [8.107, 2.953, 10.023], [7.586, 9.566, 8.215], [0.325, 8.695, 6.344], [10.347, 1.604, 8.696], [0.586, 2.57, 6.069], [9.063, 3.893, 10.89], [6.732, 8.081, 6.21], [9.381, 9.713, 10.228], [4.411, 7.909, 9.949], [8.562, 9.4, 21.925], [5.063, 6.677, 22.124], [1.564, 8.151, 23.51], [4.551, 4.102, 17.573], [3.305, 1.756, 23.934], [10.309, 0.315, 22.404], [5.056, 4.148, 21.928], [10.31, 5.564, 22.411], [0.604, 6.866, 15.934], [5.065, 8.15, 23.515], [8.54, 3.358, 18.105], [6.137, 2.944, 19.281], [6.811, 0.313, 22.411], [6.238, 8.805, 18.162], [6.808, 1.753, 23.939], [9.083, 8.11, 18.221], [10.313, 9.446, 23.877], [1.561, 6.677, 22.122], [8.119, 0.268, 18.004], [8.795, 4.294, 19.873], [1.559, 1.427, 22.118], [0.105, 1.118, 15.659], [8.557, 2.9, 23.515], [1.664, 9.637, 19.755], [3.292, 0.3, 20.338], [3.274, 8.293, 19.951], [6.651, 3.466, 17.322], [3.489, 2.957, 19.823], [1.557, 2.899, 23.512], [6.816, 9.447, 23.888], [1.444, 0.382, 18.161], [0.061, 0.586, 12.703], [3.312, 7.007, 23.934], [3.424, 7.103, 16.92], [3.118, 5.418, 20.338], [4.99, 4.61, 19.754], [6.223, 1.936, 14.055], [5.378, 8.412, 19.954], [10.309, 1.752, 23.935], [3.31, 5.564, 22.409], [8.562, 6.677, 22.123], [9.138, 0.233, 14.14], [1.626, 3.836, 19.826], [8.56, 1.43, 22.122], [2.74, 6.787, 18.683], [4.954, 6.542, 18.99], [3.315, 9.449, 23.886], [10.314, 7.004, 23.938], [4.857, 0.723, 17.879], [8.285, 9.32, 19.577], [5.068, 9.398, 21.929], [5.061, 1.426, 22.125], [6.933, 5.158, 20.286], [8.564, 8.151, 23.512], [6.81, 5.562, 22.412], [10.362, 2.814, 19.922], [6.895, 5.239, 16.793], [3.31, 0.313, 22.408], [6.8, 4.195, 23.889], [1.567, 9.398, 21.925], [8.152, 1.896, 13.737], [5.057, 2.901, 23.514], [6.49, 0.082, 20.26], [10.394, 5.36, 20.234], [4.891, 1.365, 19.677], [8.551, 4.15, 21.931], [6.814, 7.003, 23.94], [1.557, 4.148, 21.928], [6.384, 10.405, 16.867], [10.302, 4.195, 23.885], [3.306, 4.198, 23.886], [1.606, 9.282, 16.346], [5.634, 6.956, 16.717], [5.435, 3.675, 13.885], [3.994, 5.147, 13.342], [1.973, 4.924, 18.135], [2.607, 7.784, 15.0], [10.171, 10.31, 20.109], [3.573, 9.459, 11.899], [9.533, 9.272, 15.57], [2.462, 10.188, 14.299], [2.578, 1.354, 12.129], [9.944, 1.554, 18.195], [1.145, 8.049, 18.615], [3.198, 1.989, 15.812], [6.231, 8.582, 14.164], [7.142, 10.297, 14.891], [5.191, 9.092, 15.752], [7.141, 7.906, 20.446], [2.859, 3.713, 16.68], [10.425, 8.256, 16.829], [1.793, 0.712, 16.23], [2.756, 4.723, 15.177], [6.428, 1.961, 16.062], [4.677, 6.961, 14.509], [1.357, 2.673, 17.375]]}, "structure_after_r2SCAN": {"cell_angstrom": [10.5, 10.5, 29.0], "elements": "O Si O O Si O O O Si O O O Si Si O O Si O O Si Si Si O O O O O O O Si Si O O Si O Si Si O Si O O O O O O O Si O O Si O Si O Si O Si O O O Si O O O Si O O Si Si O O O O O O Hf O O Hf O Hf O Hf O O Hf O O O O O O Hf O O Hf Hf O O Hf O Hf O O O O O O Hf Hf Hf O Hf O Hf Hf O Hf O O O O Hf O O O Hf Hf O O Hf O O O Hf O O Hf O O O Hf O O O Tb O Tb O Tb O O O O O Tb O O Nb O O O Nb Nb Nb O O O O", "tags": "111010011110011110000000011011011100110100001000111110100110100100001011222122221211212122112121111122112111112221121122112212211222121112221221111111111111111111111111", "positions_angstrom": [[10.371, 8.182, 12.145], [3.17, 0.014, 13.021], [5.991, 6.186, 8.952], [5.727, 4.44, 7.148], [4.797, 8.763, 11.196], [9.86, 3.636, 5.748], [4.069, 10.345, 7.487], [8.068, 7.769, 10.499], [0.715, 1.559, 11.758], [6.823, 3.802, 9.482], [5.555, 7.879, 12.29], [3.89, 1.062, 5.144], [5.192, 7.603, 5.932], [6.088, 0.996, 10.52], [0.86, 4.62, 9.714], [3.22, 5.759, 8.951], [1.602, 5.954, 9.103], [2.062, 2.992, 5.497], [9.553, 6.292, 5.906], [6.739, 4.906, 8.306], [4.602, 10.347, 5.942], [10.162, 10.208, 6.374], [0.714, 2.523, 7.685], [4.682, 3.587, 5.06], [3.867, 2.398, 7.403], [8.116, 9.322, 12.745], [4.594, 0.445, 13.576], [0.279, 1.008, 5.577], [8.892, 2.291, 8.76], [8.549, 8.687, 9.196], [3.622, 2.554, 5.783], [1.348, 7.103, 10.231], [3.322, 3.805, 11.434], [8.971, 8.731, 11.528], [6.201, 0.14, 6.109], [4.479, 6.776, 8.776], [0.911, 6.987, 11.813], [0.528, 1.423, 10.151], [4.22, 1.172, 8.429], [3.284, 1.48, 9.72], [7.399, 4.626, 5.172], [4.439, 8.884, 5.234], [8.222, 4.952, 7.619], [5.248, 6.187, 5.138], [5.732, 1.262, 8.969], [1.017, 6.368, 7.614], [5.783, 4.693, 5.556], [9.318, 7.638, 8.242], [0.013, 5.647, 11.984], [0.042, 4.322, 11.111], [5.09, 1.866, 11.507], [3.55, 2.296, 11.118], [7.064, 7.339, 14.99], [8.778, 4.847, 6.073], [5.856, 9.948, 10.812], [7.301, 9.563, 6.612], [8.658, 9.953, 5.833], [0.661, 3.14, 12.038], [2.148, 6.879, 12.828], [10.303, 7.266, 6.998], [7.523, 1.636, 10.837], [10.142, 0.188, 7.928], [4.367, 7.405, 7.303], [8.07, 2.917, 9.988], [7.586, 9.566, 8.215], [0.325, 8.695, 6.344], [10.347, 1.604, 8.696], [0.586, 2.57, 6.069], [9.022, 3.87, 10.836], [6.732, 8.081, 6.21], [9.335, 9.706, 10.228], [4.359, 7.947, 9.888], [8.115, 9.242, 21.777], [4.616, 6.52, 21.976], [1.117, 7.994, 23.362], [4.172, 4.034, 17.435], [2.858, 1.598, 23.786], [9.863, 0.157, 22.256], [4.609, 3.99, 21.779], [9.863, 5.406, 22.263], [0.303, 6.796, 15.724], [4.618, 7.993, 23.366], [8.116, 3.131, 18.0], [5.692, 2.792, 19.128], [6.364, 0.156, 22.263], [5.872, 8.683, 18.057], [6.362, 1.595, 23.791], [8.695, 7.944, 18.062], [9.866, 9.289, 23.729], [1.114, 6.519, 21.974], [7.704, 0.108, 17.878], [8.367, 4.139, 19.726], [1.113, 1.27, 21.97], [-0.217, 1.027, 15.596], [8.11, 2.742, 23.367], [1.238, 9.471, 19.635], [2.863, 0.146, 20.2], [2.839, 8.141, 19.829], [6.258, 3.344, 17.207], [3.058, 2.816, 19.659], [1.11, 2.741, 23.363], [6.369, 9.289, 23.739], [1.09, 0.269, 18.098], [-0.125, 0.62, 12.694], [2.866, 6.849, 23.786], [3.092, 6.99, 16.807], [2.675, 5.27, 20.185], [4.569, 4.473, 19.617], [5.955, 1.896, 13.962], [4.946, 8.287, 19.834], [9.862, 1.594, 23.787], [2.864, 5.406, 22.261], [8.115, 6.52, 21.975], [8.889, 0.189, 14.085], [1.206, 3.692, 19.66], [8.113, 1.272, 21.974], [2.342, 6.65, 18.537], [4.534, 6.413, 18.888], [2.868, 9.292, 23.737], [9.867, 6.847, 23.79], [4.403, 0.545, 17.741], [7.846, 9.125, 19.396], [4.621, 9.24, 21.781], [4.614, 1.268, 21.977], [6.497, 4.996, 20.147], [8.117, 7.993, 23.364], [6.363, 5.405, 22.264], [9.946, 2.68, 19.8], [6.622, 5.131, 16.819], [2.863, 0.156, 22.26], [6.354, 4.038, 23.74], [1.12, 9.241, 21.776], [7.89, 1.838, 13.722], [4.61, 2.744, 23.365], [6.03, -0.066, 20.116], [9.949, 5.222, 20.079], [4.446, 1.216, 19.526], [8.104, 3.992, 21.782], [6.368, 6.846, 23.791], [1.11, 3.99, 21.78], [5.994, 10.304, 16.739], [9.856, 4.037, 23.736], [2.859, 4.041, 23.737], [1.247, 9.216, 16.254], [5.329, 6.83, 16.674], [5.226, 3.658, 13.926], [3.78, 5.099, 13.277], [1.546, 4.812, 17.967], [2.367, 7.781, 14.91], [9.734, 10.149, 19.936], [3.436, 9.426, 11.836], [9.21, 9.208, 15.498], [2.188, 10.087, 14.195], [2.443, 1.319, 12.101], [9.54, 1.366, 18.09], [0.748, 7.905, 18.457], [2.845, 1.931, 15.696], [6.014, 8.42, 14.133], [6.862, 10.166, 14.8], [4.864, 8.967, 15.64], [6.691, 7.748, 20.325], [2.49, 3.646, 16.538], [10.081, 8.113, 16.684], [1.466, 0.646, 16.2], [2.44, 4.636, 15.023], [6.048, 1.814, 15.97], [4.494, 6.874, 14.441], [1.029, 2.532, 17.287]]}, "notes_on_the_results": {"known_limit": "Where our DFT code holds a lanthanide's 4f shell in the core, it uses pslibrary's PAW files with an added f projector. That projector was set by agreement with VASP, so a repeat in VASP isn't wholly independent. "}, "run_times": ["melt and quench of 2 cells with the learned potential PET-MAD, 64 runs (168 atoms): 2,110 to 5,756 s each on 4 vCPUs (AMD EPYC, Intel Xeon).", "r²SCAN relaxation in our DFT code, 128 runs (168 atoms): 141 to 1,227 s each on 16 vCPUs (AMD EPYC, Intel Xeon).", "HSE06 single point in our DFT code, 4 runs (168 atoms): 643 to 1,823 s each on 16 vCPUs (AMD EPYC, Intel Xeon)."]}